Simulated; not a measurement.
{"formula": "Ba2AuScO4", "space_group": "P4/mmm", "property": "refractive index and optical absorption", "method": {"name": "r²SCAN by independent particles, moved to HSE06's gap, without excitons, local fields, phonons or spin–orbit coupling", "program": "dft", "known_error": "In our tests on 54 crystals with direct gaps over 1.2 eV, it missed the refractive index measured below the gap by 3% on average, while Abbe numbers were about a quarter too high, and absorption near the edge was often only half the measured."}, "notes": ["If p, d or f levels of Au form a band edge, spin–orbit coupling mixes them, which can brighten a weak or forbidden transition, though not one that parity forbids, and can shrink the spread between polarisations.", "The onsets share the error of HSE06's gap. In our tests on 150 semiconductors to which it gave 1 to 4 eV, HSE06 missed the measured gap by 0.3 eV on average, and was up to about 1 eV too narrow in ionic ones.", "The remaining notes are on the crystal's structure and ground state.", "In our tests on compounds of Rh, Ir, Pd, Pt or Au with oxygen or a halogen, the gap in r²SCAN was typically 30 to 50% narrower than HSE06's, which may itself be too wide.", "With spin–orbit coupling a gap in r²SCAN is usually too narrow, so it needn't be nearer the real one than the gap without."], "caution": "Some of these results are doubtful; see the notes after them.", "values": {"refractive_index_at_long_wavelengths": 2.1, "electronic_permittivity": 4.4, "refractive_index_at_589_nm": 2.17, "refractive_index_at_589_nm_by_polarisation": {"across c": 2.13, "along c": 2.25}, "birefringence_at_long_wavelengths": 0.096, "birefringence_at_589_nm": 0.124, "abbe_number": 19, "onset_of_direct_absorption_at_1_per_μm_eV": 3.23, "onset_above_band_gap_eV": 0.18, "onset_of_direct_absorption_at_10_per_μm_eV": 4.22, "direct_absorption_at_589_nm_per_μm": 0, "efficiency_of_an_ideal_solar_cell_0.5_μm_thick_by_direct_absorption_percent": 2.6}, "structure": {"cell": {"a": 4.127, "c": 8.333}, "sites": [["Ba", "2g", 0, 0, 0.2758], ["Au", "1c", 0.5, 0.5, 0], ["Sc", "1d", 0.5, 0.5, 0.5], ["O", "2e", 0, 0.5, 0.5], ["O", "2h", 0.5, 0.5, 0.2393]], "relaxed_in": "r²SCAN", "starting_structure": "a calculated one, made by putting other elements into a structure from the Materials Project or the Crystallography Open Database and relaxing it with the learned potential PET-OMat"}, "ground_state": {"method": "r²SCAN", "program": "dft", "energy_above_hull_meV_per_atom": 0, "magnetic_order": "none"}, "notes_on_the_results": {"notes": ["Every transition is moved up by 0.81 eV, which makes the least direct gap 3.10 eV, as in HSE06. The band gap in HSE06 is 3.04 eV, and without phonons nothing is absorbed between the two.", "The transition across r²SCAN's least direct gap, at X, is weak: its Kane energy 2|p|²/m is 0.12 eV, as a mean over polarisations (0.00 across c and 0.35 along c). The first transition at that point whose mean Kane energy is 1 eV or more lies 2.06 eV higher.", "Some polarisation reaches 1 per μm at 3.13 eV, and at 3.97 eV all of them do, a spread of 0.85 eV. By axis, it is first reached at 3.97 eV across c and 3.13 eV along c.", "Up to 10 eV, the mean ε₂, smoothed, has peaks of 6.0 at 5.4 eV, 5.1 at 7.5 eV and 4.1 at 9.6 eV.", "Sunlight (AM1.5G) offers 1.6 mA/cm² above the band gap of 3.04 eV, of which a film 500 nm thick on a mirror, with no reflection at its front, absorbs 1.0 by direct transitions. With only the radiative loss of a perfect absorber with that gap, a film's efficiency would be 2.6%.", "Spin–orbit coupling, which is left out, narrows the least direct gap by 0.07 eV, and may move the onsets by as much."]}, "run_times": {"this_property": ["HSE06 single point (8 atoms, 64 k-points): 7 s on 16 vCPUs (AMD EPYC).", "r²SCAN single point with independent-particle optics, 2 runs (8 atoms, 128 k-points): 10 s (1 k-point for the optics, 28 empty bands) and 99 s (44 empty bands) on 4 vCPUs (AMD EPYC).", "Together these used 9.1 vCPU-minutes."]}}